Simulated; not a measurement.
{"formula": "ZrIr5P", "space_group": "P4/mmm", "property": "orbital make-up of the electronic states", "method": {"name": "r²SCAN, with Löwdin's projections of the states", "program": "our DFT code", "known_error": "In our tests on 61 crystals, our DFT code and VASP agreed within 0.05 eV on a centre and 1 point on a share nine times in ten, but another choice of orbitals often changes a share by 10 to 60% of itself, and typically moves a centre by 0.1 eV, or by 0.3 for an early metal's d and 0.7 for a metal's p."}, "notes": ["Our DFT code projects the states on free atoms' orbitals, made orthogonal by Löwdin's method, and our own script averages over energy, so counts and shares are approximate.", "A shell's centre is the mean energy of the middle 80% of its filled states, over all its element's atoms, and its marks are the means around their 10% and 90% points. Its count includes its share of the bonds, so a formally empty shell has one too.", "Energies are from the Fermi level, and states are counted down to −12 eV, or −17 for Zr 4d and P 3p. A shell may have gaps between its marks, so its centre is a mean and needn't be a level. Weight in a distant band can pull a mark far out, and the centre too.", "Densities of states are of both spins, and are converged to about 5%, except beside narrow peaks and in dips. Those at the Fermi level are averaged over about 0.1 eV, so beside a steep edge they take in its tail.", "The rest of the states lies in shells that aren't named, such as most elements' outer s, or in no orbital, as between the atoms. Most metals' empty p shells aren't projected on, so their neighbours' counts and shares take in part of that weight.", "These states are calculated without spin–orbit coupling, which would split Ir 5d."], "values": {"filled_shells": {"Zr 4d": {"electrons_per_atom": 3.0, "centre_eV": -3.21, "lower_mark_eV": -5.7, "upper_mark_eV": -1.0}, "Ir 5d": {"electrons_per_atom": 7.9, "centre_eV": -3.1, "lower_mark_eV": -5.7, "upper_mark_eV": -0.8}, "P 3p": {"electrons_per_atom": 3.5, "centre_eV": -6.18, "lower_mark_eV": -8.1, "upper_mark_eV": -1.9}}, "states_at_the_fermi_level_per_eV_per_atom": 0.42, "mean_states_per_eV_per_atom_in_ranges_from_the_fermi_level": {"−1.5 to 0 eV": 0.95, "−0.3 to 0 eV": 0.57, "0 to 0.3 eV": 0.36, "0 to 1.5 eV": 0.37}, "shares_at_the_fermi_level_percent": {"Ir 5d": 80, "Zr 4d": 5, "P 3p": 3, "the rest": 12}, "states_at_the_fermi_level_per_eV_per_atom_of_its_element": {"Zr 4d": 0.14, "Ir 5d": 0.47, "P 3p": 0.094}}, "structure": {"cell": {"a": 3.955, "c": 6.723}, "sites": [["Zr", "1a", 0, 0, 0], ["Ir", "1c", 0.5, 0.5, 0], ["Ir", "4i", 0, 0.5, 0.2948], ["P", "1d", 0.5, 0.5, 0.5]], "relaxed_in": "r²SCAN", "starting_structure": "a calculated one from the Alexandria database"}, "ground_state": {"method": "r²SCAN", "program": "our DFT code", "energy_above_hull_meV_per_atom": 1, "magnetic_order": "none"}, "notes_on_the_results": {"notes": ["Within 1.5 eV of the Fermi level the density of states, per eV and atom and averaged over about 0.1 eV, is highest (1.24) at −0.85 eV. Within 1.5 eV of the Fermi level it is lowest (0.16) at +1.45 eV."]}, "run_times": {"this_property": ["Our DFT code, r²SCAN single point with density of states (7 atoms, 486 k-points, 2,890-point k-mesh for the density of states): 36 s on 4 vCPUs (AMD EPYC)."]}}